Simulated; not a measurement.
{"formula": "Zr2Ga", "space_group": "P-62m", "property": "orbital make-up of the electronic states", "method": {"name": "r²SCAN, with Löwdin's projections of the states", "program": "our DFT code", "known_error": "In our tests on 61 crystals, our DFT code and VASP agreed within 0.05 eV on a centre and 1 point on a share nine times in ten, but another choice of orbitals often changes a share by 10 to 60% of itself, and typically moves a centre by 0.1 eV, or by 0.3 for an early metal's d and 0.7 for a metal's p."}, "notes": ["Our DFT code projects the states on free atoms' orbitals, made orthogonal by Löwdin's method, and our own script averages over energy, so counts and shares are approximate.", "A shell's centre is the mean energy of the middle 80% of its filled states, over all its element's atoms, and its marks are the means around their 10% and 90% points. Its count includes its share of the bonds, so a formally empty shell has one too.", "Energies are from the Fermi level, and states are counted down to −17 eV. A shell may have gaps between its marks, so its centre is a mean and needn't be a level. Weight in a distant band can pull a mark far out, and the centre too.", "Densities of states are of both spins, and are converged to about 5%, except beside narrow peaks and in dips. Those at the Fermi level are averaged over about 0.1 eV, so beside a steep edge they take in its tail.", "The rest of the states lies in shells that aren't named, such as most elements' outer s, or in no orbital, as between the atoms. Most metals' empty p shells aren't projected on, so their neighbours' counts and shares take in part of that weight."], "caution": "The crystal's structure or ground state is in some doubt; see the notes after the results.", "values": {"filled_shells": {"Zr 4d": {"electrons_per_atom": 3.0, "centre_eV": -1.25, "lower_mark_eV": -4.1, "upper_mark_eV": -0.2}, "Ga 4s": {"electrons_per_atom": 1.2, "centre_eV": -6.38, "lower_mark_eV": -7.2, "upper_mark_eV": -4.1}, "Ga 4p": {"electrons_per_atom": 2.5, "centre_eV": -1.8, "lower_mark_eV": -3.5, "upper_mark_eV": -0.5}}, "states_at_the_fermi_level_per_eV_per_atom": 0.67, "mean_states_per_eV_per_atom_in_ranges_from_the_fermi_level": {"−1.5 to 0 eV": 1.2, "−0.3 to 0 eV": 1.13, "0 to 0.3 eV": 0.56, "0 to 1.5 eV": 0.66}, "shares_at_the_fermi_level_percent": {"Zr 4d": 78, "Ga 4p": 12, "Ga 4s": 1, "the rest": 9}, "states_at_the_fermi_level_per_eV_per_atom_of_its_element": {"Zr 4d": 0.79, "Ga 4s": 0.023, "Ga 4p": 0.25}}, "structure": {"cell": {"a": 7.553, "c": 3.769}, "sites": [["Zr", "3f", 0.4021, 0, 0], ["Zr", "3g", 0.7357, 0, 0.5], ["Ga", "1a", 0, 0, 0], ["Ga", "2d", "1/3", "2/3", 0.5]], "relaxed_in": "r²SCAN", "starting_structure": "a calculated one from the Alexandria database"}, "ground_state": {"method": "r²SCAN", "program": "our DFT code", "energy_above_hull_meV_per_atom": 27, "magnetic_order": "antiferromagnetic"}, "notes_on_the_results": {"notes": ["Within 1.5 eV of the Fermi level the density of states, per eV and atom and averaged over about 0.1 eV, is highest (1.79) at −0.50 eV. It stays above half of that from −0.72 to −0.08 eV. Within 1.5 eV of the Fermi level it is lowest (0.29) at +0.95 eV.", "The remaining notes are on the crystal's structure and ground state.", "The crystal lies 27 meV per atom above another structure of this formula, a measured one (COD 1524521) in space group I4/mcm.", "DFT often gives a metal weak moments that the real one lacks, so this one's may not be real."]}, "run_times": {"this_property": ["Our DFT code, r²SCAN single point with density of states (18 atoms, 180 k-points, 900-point k-mesh for the density of states, spin-polarised): 2.6 min on 16 vCPUs (AMD EPYC)."]}}